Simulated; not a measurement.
{"formula": "CrGeOS", "space_group": "Amm2", "property": "plasma frequency and Fermi velocity", "method": {"name": "r²SCAN+rVV10", "program": "The DFT code and BoltzTraP2 26.3.1", "known_error": "In our tests on 28 metals, its plasma frequencies missed the measured ones by 13% in the median and were mostly too high, most of all in the magnets Fe and FeSn, at 1.7 and 2.6 times the measured."}, "notes": ["BoltzTraP2 interpolated the bands from 481 irreducible k-points. The sums over the Fermi surface are at 300 K, without spin–orbit coupling. The plasma frequency is Drude's, unscreened. All electrons are taken to have one mean free path λ, which isn't calculated. Correlations that make electrons heavier are left out.", "These are the figures of the magnetic order that is given, and can change much with that order.", "The remaining notes are on the crystal's structure and ground state.", "Without a U, r²SCAN+rVV10 can turn an insulating sulfide or selenide with moments into a metal, as r²SCAN did GaV₄S₈ in our tests, though most such metals had no gap in HSE06 either.", "r²SCAN+rVV10 can give a metal moments that are too large, or that the real one lacks, and can choose the wrong order."], "caution": "The crystal's structure or ground state is in some doubt; see the notes after the results.", "values": {"plasma_frequency_eV": 2.74, "rms_fermi_velocity_1e5_m_per_s": 2.84, "resistivity_times_mean_free_path_1e-16_ohm_m2": 22.0, "lowest_plasma_frequency_eV": 1.25, "highest_plasma_frequency_eV": 4.25, "resistivity_times_mean_free_path_along_best_axis_1e-16_ohm_m2": 11.2, "resistivity_times_mean_free_path_along_worst_axis_1e-16_ohm_m2": 55.8}, "structure": {"cell": {"a": 2.946, "b": 3.163, "c": 12.816}, "sites": [["Cr", "2a", 0, 0, 0], ["Ge", "2b", 0.5, 0, 0.2891], ["O", "2b", 0.5, 0, 0.8886], ["S", "2b", 0.5, 0, 0.5878]], "relaxed_in": "r²SCAN+rVV10", "starting_structure": "a calculated one from the Alexandria database"}, "ground_state": {"method": "r²SCAN+rVV10", "program": "dft", "energy_above_hull_meV_per_atom": 459, "magnetic_order": "antiferromagnetic"}, "notes_on_the_results": {"notes": ["The plasma frequency is 4.25 eV along a, 1.72 along b and 1.25 along c, with a root mean square of 2.74. On their own k-mesh, these sums have 0.53 states per eV and atom at the Fermi level.", "The resistivity times λ is 11.2 × 10⁻¹⁶ Ω m² along a, 34.8 along b and 55.8 along c, with a harmonic mean of 22.0.", "The remaining notes are on the crystal's structure and ground state.", "Another structure of this formula, one from Alexandria in space group Cm, lies 72 meV per atom below the crystal."]}, "run_times": {"this_property": ["r²SCAN+rVV10 single point with band energies, 3 runs (8 atoms, 845 k-points, spin-polarised): from 16 s (bands at 185 k-points) to 31 s (bands at 481 k-points) on 16 vCPUs, summing to 69 s.", "BoltzTraP2, band interpolation and Boltzmann transport, 2 runs (8 atoms, 4 bands): 4 s (185 irreducible k-points) and 4 s (481 irreducible k-points) on 4 vCPUs (AMD EPYC).", "Together these used 19 vCPU-minutes."]}}